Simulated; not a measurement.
{"formula": "Ba2SrSbN", "space_group": "P4/mmm", "property": "optical response and colour of a metal", "method": {"name": "r²SCAN+rVV10", "program": "dft", "known_error": "In our tests on 21 metals, its reflectance near 633 nm missed the measured one by 4 percentage points in the median, but by 19 to 28 in copper, TiN and AuAl₂, and in an earlier test by 38 in VN."}, "notes": ["The spectrum is that of independent particles, without local fields or spin–orbit coupling. The free electrons' damping isn't calculated, but taken as 0.1 eV. The transitions between bands are smeared by 0.1 eV, and their lifetimes, which would smooth peaks and dips, are left out.", "A reflectance is a flat surface's at normal incidence, and the colour is that of its mirror reflection in daylight. They and ε are means over polarisations. The film is free-standing and has that mean ε, and the sunlight is AM1.5G. The sphere is far smaller than the wavelength, and a value for a range is a mean over photon energy."], "caution": "Some of these results are doubtful; see the notes after them.", "values": {"unscreened_plasma_energy_of_free_electrons_eV": null, "polarisation_of_plasmon_and_onset": "none, as they are those of the mean ε", "lowest_plasmon_eV": null, "interband_onset_eV": null, "reflectance_percent": {"450 nm": 31, "550 nm": 30, "633 nm": 30, "650 nm": 30}, "permittivity_at_633_nm": {"ε1": 9.6, "ε2": 5.0}, "interband_ε2": {"0.5 eV": 0.76, "0.75 eV": 0.63, "1 eV": 1.6, "1.25 eV": 2.6, "1.5 eV": 3.8, "2 eV": 5.1, "3 eV": 7.3, "5 eV": 5.9}, "colour_CIELAB": {"L*": 62, "a*": 0, "b*": -1, "C*": 1}, "sunlight_absorbed_by_an_opaque_piece_percent": 70, "daylight_through_a_10_nm_film_percent": 52, "width_of_hyperbolic_range_eV": 0.0, "absorption_of_a_small_sphere_in_water_um2_per_um3": {"400 to 700 nm": 8.9, "700 to 1350 nm": 2.2}, "mean_interband_ε2_from_800_to_2500_nm": 1.8}, "structure": {"cell": {"a": 5.467, "c": 5.22}, "sites": [["Ba", "2e", 0, 0.5, 0.5], ["Sr", "1a", 0, 0, 0], ["Sb", "1c", 0.5, 0.5, 0], ["N", "1b", 0, 0, 0.5]], "relaxed_in": "r²SCAN+rVV10", "starting_structure": "a calculated one from the Alexandria database"}, "ground_state": {"method": "r²SCAN+rVV10", "program": "dft", "energy_above_hull_meV_per_atom": 64, "magnetic_order": "none"}, "notes_on_the_results": {"notes": ["In this method it is a semimetal, whose few free carriers depend on how the Fermi level is smeared. Their plasma energy comes out about 0.3 eV, which is too rough to count as a value, and the plasmon gets none either.", "Up to 8 eV, the mean ε₂ of the transitions between bands has local peaks of 11 at 4.2 eV and 5.1 at 6.0 eV. It is already over 1 at 0.3 eV, the lowest energy that is looked at, so no onset is given. But it falls under 1 higher up. Counting only energies below 5 eV, it stays there longest from 0.41 eV, and that stretch ends at 0.84 eV.", "At 633 nm, depending on the polarisation, it reflects 31% across c and 28% along c, a contrast of 3 points.", "The absorption of a small sphere of it in water has no strong, clear peak between 0.5 and 5 eV, but rises to 79 μm² per μm³ by 5 eV. The sphere's plasmon needs ε₁ near −3.5 and a small ε₂.", "From 5.91 eV to 6.20 eV, ε₁ is negative for one polarisation and positive for another, and that is the widest of several such stretches. But to count as hyperbolic it has to be larger in size than ε₂ in both, and no such range is 0.05 eV wide. Within that stretch it comes nearest at 6.04 eV, where ε is 1.0 + 5.2i across c and −1.0 + 5.1i along c.", "The remaining notes are on the crystal's structure and ground state.", "The ground state's bands, in r²SCAN+rVV10, touch or overlap only slightly, and that functional can close a real gap."]}, "run_times": {"this_property": ["r²SCAN+rVV10 single point with independent-particle optics (5 atoms, 384 k-points, 96-point k-mesh for the optics, 84 bands, k·p interpolation between the k-points): 53 s on 4 vCPUs (Intel Xeon)."]}}